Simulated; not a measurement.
{"formula": "Zr2CoRh", "space_group": "Pmn2_1", "property": "magnetic moments under pressure", "method": {"name": "r²SCAN, from cells of slightly less and more volume with the shape and atoms relaxed, at 0 K", "program": "dft", "known_error": "In our tests of r²SCAN on three strongly magnetic metals, the net moment's fall with pressure was within 12% of the measured one in two of them, but three times too small in YFe₂, and in 29 crystals whose d ln m/d ln V was 1 or more, another meta-GGA found no magnetic order in half, and typically differed by a factor of two in the rest."}, "notes": ["The remaining notes are on the crystal's structure and ground state.", "r²SCAN puts the magnetic metals Cr, Fe and Co too low in energy beside many of their compounds, so one that has been made can seem unstable, most of all where that element is among its competing phases.", "r²SCAN can give a metal moments that are too large, or that the real one lacks, and can choose the wrong order."], "values": {"log_moment_slope_with_log_volume": 4.11, "hydrostatic_bulk_modulus_GPa": 140}, "structure": {"cell": {"a": 4.373, "b": 6.084, "c": 5.195}, "sites": [["Zr", "2a", 0, 0.0724, 0], ["Zr", "2a", 0, 0.5771, 0.2225], ["Co", "2a", 0, 0.2026, 0.5305], ["Rh", "2a", 0, 0.7025, 0.7037]], "relaxed_in": "r²SCAN", "starting_structure": "a calculated one from the Open Quantum Materials Database"}, "ground_state": {"method": "r²SCAN", "program": "dft", "energy_above_hull_meV_per_atom": 80, "magnetic_order": "antiferromagnetic"}, "notes_on_the_results": {"notes": ["With 2% less and more volume (steps of 0.02 in ln V), and the shape and atoms relaxed, in the same magnetic order, the pressure changes by +2.90 and −2.68 GPa, which is a bulk modulus of 140 GPa. Each 1% of volume changes a by 0.31%, b by 0.57% and c by 0.13%.", "The integral of the spin density's size, which is 0.38 μB per atom, changes by −8.50% when squeezed and by +7.93% when stretched, so d ln m/d ln V is 4.11."]}, "run_times": {"this_property": ["r²SCAN relaxation in a fixed cell, 8 runs (8 atoms, 648 k-points, spin-polarised): from 20 s (1 step) to 2.3 min (2 steps) on 16 vCPUs, summing to 10 min."]}}